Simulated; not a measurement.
{"formula": "C16H22Cl2N2O6PdS2", "space_group": "P-1", "property": "spin–orbit splittings at the band edges", "method": {"name": "r²SCAN with spin–orbit coupling", "program": "dft", "known_error": "In our tests on 11 semiconductors with no atom heavier than tellurium, r²SCAN's split-off energies were typically 5% under the measured ones (in Carrier and Wei, arXiv:cond-mat/0403409), while its gaps are usually too narrow, and its spin splittings have had only one test against measurement (Sakano et al., arXiv:1205.3005)."}, "notes": ["The bands, and so the gap, were made self-consistent with spin–orbit coupling, with no atom moved.", "The crystal has an inversion, which with time reversal keeps every level twofold, so no band's spins are split.", "Coordinates of k are in the reciprocal axes of the conventional cell.", "The remaining notes are on the crystal's structure and ground state.", "In a crystal of molecules, the gap in r²SCAN+rVV10 was typically 35 to 45% narrower than by G₀W₀ in our tests."], "values": {"r²SCAN_gap_without_the_coupling_eV": 2.71, "r²SCAN_gap_with_the_coupling_eV": 2.69, "valence_top_at": "zone-boundary point k = (0.5, 0, 0)", "conduction_bottom_at": "zone-boundary point k = (0, 0, 0.5)", "valence_spin_splitting_meV": 0, "valence_spin_splitting_coefficient_α_eV_Å": 0, "conduction_spin_splitting_meV": 0, "conduction_spin_splitting_coefficient_α_eV_Å": 0}, "structure": {"cell": {"a": 4.607, "b": 9.832, "c": 12.41, "alpha": 105.46, "beta": 94.81, "gamma": 92.29}, "sites": [["N", "2i", 0.1899, 0.9955, 0.8582], ["H", "2i", 0.1003, 0.1647, 0.2401], ["H", "2i", 0.0932, 0.7462, 0.394], ["H", "2i", 0.2985, 0.6351, 0.7284], ["H", "2i", 0.27, 0.8321, 0.227], ["H", "2i", 0.3548, 0.553, 0.8941], ["H", "2i", 0.3249, 0.531, 0.5866], ["H", "2i", 0.384, 0.3732, 0.8982], ["H", "2i", 0.3061, 0.53, 0.1303], ["H", "2i", 0.3544, 0.4247, 0.3162], ["H", "2i", 0.4769, 0.9896, 0.4128], ["H", "2i", 0.4993, 0.154, 0.9438], ["Pd", "1a", 0, 0, 0], ["C", "2i", 0.0591, 0.8101, 0.5535], ["C", "2i", 0.0813, 0.9082, 0.7595], ["C", "2i", 0.1947, 0.9106, 0.6598], ["C", "2i", 0.4102, 0.5513, 0.6743], ["C", "2i", 0.4565, 0.4545, 0.8596], ["C", "2i", 0.42, 0.0859, 0.8621], ["C", "2i", 0.43, 0.0053, 0.6632], ["C", "2i", 0.4548, 0.9068, 0.2339], ["O", "2i", 0.0101, 0.3692, 0.7079], ["O", "2i", 0.1366, 0.2777, 0.4474], ["O", "2i", 0.1738, 0.8268, 0.4639], ["S", "2i", 0.3428, 0.3912, 0.7128], ["Cl", "2i", 0.0283, 0.2447, 0.0479]], "relaxed_in": "r²SCAN+rVV10", "starting_structure": "a measured one from the Crystallography Open Database"}, "ground_state": {"method": "r²SCAN+rVV10", "program": "dft", "energy_above_hull_meV_per_atom": 232, "magnetic_order": "none"}, "notes_on_the_results": {"notes": ["Without the coupling, neither edge is a threefold level that lies clear of the other bands, so no split-off energy is given.", "The remaining notes are on the crystal's structure and ground state.", "Its volume ends 8% smaller than in the measured structure from which it began. The calculation leaves out thermal and zero-point expansion."]}, "run_times": {"this_property": ["r²SCAN single point, 2 runs (51 atoms): 5 s (20 k-points) and 17 s (84 k-points) on 16 vCPUs (AMD EPYC).", "r²SCAN single point with band energies, 2 runs (51 atoms, 20 k-points): 12 s (bands at 46 k-points) and 28 s (bands at 99 k-points) on 16 vCPUs (AMD EPYC).", "r²SCAN+SOC single point with band energies (51 atoms, 20 k-points, with a search for the band edges over many further k-points): 25 s on 16 vCPUs (AMD EPYC).", "Together these used 23 vCPU-minutes."]}}